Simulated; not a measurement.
{"formula": "AgAu5Zn6", "space_group": "Immm", "property": "electric field gradients and quadrupole couplings", "method": {"name": "r²SCAN", "program": "dft", "known_error": "In our tests on 74 crystals, 83 quadrupole couplings of various elements lay typically 10% from the measured ones, and within 25% four times in five, though small ones can be far off."}, "notes": ["Spin–orbit coupling is left out, which can move the gradients at and beside Au. In our tests it moved some heavy elements' by next to nothing, and Bi's in Bi₂Se₃ by over half."], "caution": "Some of these results are doubtful; see the notes after them.", "values": {"sites": null}, "structure": {"cell": {"a": 4.402, "b": 6.453, "c": 13.192}, "sites": [["Ag", "2a", 0, 0, 0], ["Au", "2d", 0.5, 0, 0.5], ["Au", "4i", 0, 0, 0.3291], ["Au", "4j", 0.5, 0, 0.1582], ["Zn", "4h", 0, 0.24, 0.5], ["Zn", "8l", 0, 0.2549, 0.1684]], "relaxed_in": "r²SCAN", "starting_structure": "a calculated one from the Alexandria database"}, "ground_state": {"method": "r²SCAN", "program": "dft", "energy_above_hull_meV_per_atom": 7, "magnetic_order": "none"}, "notes_on_the_results": {"notes": ["The gradients are for atoms at rest. Vzz is the tensor's principal value of largest size, in 10²¹ V/m², and η its asymmetry. C_Q is the size of eQVzz/h, for ¹⁹⁷Au, which has spin 3/2 and Q = +547 mb (Stone, IAEA, INDC(NDS)-0833, 2021). A site's number counts its element's sites in the structure's order. None is given as a value, since a gradient at Au didn't settle.", "The gradient at Au1 didn't settle, since its Vzz of about +0.58 changes by 0.39 on a coarser mesh of k-points.", "At Au2, Vzz = +2.21 along b and η = 0.03, so ¹⁹⁷Au has C_Q = 29.2 MHz and its NQR line at 14.6 MHz. A coarser mesh of k-points changes it by 20%.", "At Au3, Vzz = +2.72 along b and η = 0.14, so ¹⁹⁷Au has C_Q = 36.0 MHz and its NQR line at 18.0 MHz. A coarser mesh of k-points changes it by 16%.", "By Löwdin's projections, Au2's d orbitals hold 9.79 electrons, and dxy + dx²−y² − (dxz + dyz)/2 − dz² is 0.00, with z along the axis of Vzz; Au3's d orbitals hold 9.79 electrons, and dxy + dx²−y² − (dxz + dyz)/2 − dz² is 0.00, with z along the axis of Vzz. These counts move charge from anions to cations, so they compare only between sites with like neighbours, and to about 0.03 electron. A positive imbalance makes Vzz more positive, but uneven p orbitals, which aren't counted, often outweigh it.", "Vzz at other sites: Ag +1.80, Zn1 +0.64, Zn2 +1.21.", "At another element's site that isn't called unsure, a coarser mesh of k-points may change the gradient by up to a quarter, or by 0.04 × 10²¹ V/m² where it is small."]}, "run_times": {"this_property": ["r²SCAN single point with electric field gradients (12 atoms, 1,024 k-points, 800 eV cutoff): 54 s on 16 vCPUs (AMD EPYC).", "r²SCAN single point with electric field gradients (12 atoms, 480 k-points, 800 eV cutoff): 1.8 min on 4 vCPUs (AMD EPYC).", "r²SCAN single point (12 atoms, 480 k-points): 58 s on 4 vCPUs (AMD EPYC).", "Together these used 26 vCPU-minutes."]}}